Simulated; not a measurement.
{"formula": "YRh4Si2", "space_group": "Pnma", "property": "plasma frequency and Fermi velocity", "method": {"name": "r²SCAN", "program": "The DFT code and BoltzTraP2 26.3.1", "known_error": "In our tests on 28 metals, its plasma frequencies missed the measured ones by 13% in the median and were mostly too high, most of all in the magnets Fe and FeSn, at 1.7 and 2.6 times the measured."}, "notes": ["BoltzTraP2 interpolated the bands from 1616 irreducible k-points. The sums over the Fermi surface are at 300 K, without spin–orbit coupling. The plasma frequency is Drude's, unscreened. All electrons are taken to have one mean free path λ, which isn't calculated. Correlations that make electrons heavier are left out."], "structure": {"cell": {"a": 11.206, "b": 4.091, "c": 9.035}, "sites": [["Y", "4c", 0.1757, 0.25, 0.1492], ["Rh", "4c", -0.0002, 0.25, 0.8852], ["Rh", "4c", 0.1544, 0.25, 0.4933], ["Rh", "4c", 0.2308, 0.25, 0.8185], ["Rh", "4c", 0.4411, 0.25, 0.1734], ["Si", "4c", 0.3637, 0.25, 0.412], ["Si", "4c", 0.442, 0.25, 0.8841]], "relaxed_in": "r²SCAN", "starting_structure": "a calculated one from the Materials Cloud three-dimensional crystals database, as copied in the data set Massive Atomic Diversity"}, "values": {"plasma_frequency_eV": 2.24, "rms_fermi_velocity_1e5_m_per_s": 2.87, "resistivity_times_mean_free_path_1e-16_ohm_m2": 30.3, "lowest_plasma_frequency_eV": 1.75, "highest_plasma_frequency_eV": 2.96, "resistivity_times_mean_free_path_along_best_axis_1e-16_ohm_m2": 17.8, "resistivity_times_mean_free_path_along_worst_axis_1e-16_ohm_m2": 49.2}, "ground_state": {"method": "r²SCAN", "program": "dft", "energy_above_hull_meV_per_atom": 8, "magnetic_order": "none"}, "notes_on_the_results": {"notes": ["The plasma frequency is 2.96 eV along b, 1.79 along c and 1.75 along a, with a root mean square of 2.24. On their own k-mesh, these sums have 0.34 states per eV and atom at the Fermi level.", "The resistivity times λ is 17.8 × 10⁻¹⁶ Ω m² along b, 44.5 along c and 49.2 along a, with a harmonic mean of 30.3."]}, "run_times": {"this_property": ["r²SCAN single point with band energies, 13 runs (28 atoms, 120 k-points): from 30 s (bands at 46 k-points) to 2.8 min (bands at 404 k-points) on 16 vCPUs, summing to 15 min.", "BoltzTraP2, band interpolation and Boltzmann transport, 5 runs (28 atoms, 10 bands): from 4 s (46 irreducible k-points) to 15 s (1,616 irreducible k-points) on 4 vCPUs (Intel Xeon), summing to 33 s.", "Together these used 4.0 vCPU-hours."]}}